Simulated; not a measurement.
{"material": "amorphous SiO₂/largely crystalline HfO₂ with an oxide layer of 75% Pa and 25% Eu", "family": "dipole layers between amorphous silica and largely crystalline hafnia", "design": {"dopant": "Pa", "codopant": "Eu", "share": 25}, "added_cations_1e14_per_cm2": {"Eu": 1.81, "Pa": 5.44}, "method": "Learned potentials made this structure. NEP89 quenched the two films, and PET-MAD relaxed them, and then, with every mass set to 25 u, melted the middle of the stack at 5000 K, held it at 3200 K for 4.5 ps, cooled it to 1400 K in 9 ps and then to 100 K, and relaxed it. r²SCAN in VASP at 420 eV (PAW, Γ point, dipole correction) then relaxed it for up to 12 steps, towards 0.12 eV/Å. Atoms tagged 0 stayed where the potentials put them, and those tagged 2 moved as one body. A threshold shift is the vacuum step of a blank, which is the same stack with a layer of HfO₂, less this stack's. The learned potential is poor for open 4f shells, so it melted Y in place of Eu, and only the DFT relaxation tells the two apart. There Eu is trivalent, with its 4f electrons held in the core, so their levels are left out of the gap. Our DFT code has no PAW file of Eu, Gd or Yb with 4f in the core, so VASP calculated these cells. The undoped ones are our DFT code's.", "check_against_measurements": "This method missed its check: for six elements, differences between mean shifts were 0.32 V off, where 0.25 was allowed and predicting no change gives 0.44. That supports a large change's direction, and not its size. The other quantities are unchecked. No measured shift was compared for Eu. No measured shift was compared for Pa.", "limits": "There is no silicon channel, gate metal or fixed charge, and the layer was put at the interface by hand. The potentials have no explicit long-range electrostatics. PET-MAD's energies favour large dipoles more than r²SCAN's do, so it probably exaggerates differences between layers. The slab's free faces can set its gap. The melt's height is fixed by an assumed volume for each oxide, which the added thickness mostly repeats.", "note": "This is one small glass. Its step scatters from glass to glass by 0.6 to 1.2 V, depending on the layer, so only the mean of many is a prediction. A state's shares are of its weight inside VASP's PAW spheres, and another division would give other shares.", "zero_of_the_shifts": "The blank only adds HfO₂ to HfO₂, which should shift nothing, yet its vacuum step lies 0.26 ± 0.05 V from that of the stack with no layer, for an unknown cause. So the zero of these shifts is unsure by about that much, and those from the blank were mostly more negative than the measured ones.", "threshold_shift_of_all_cells_V": {"mean": -0.34, "standard_error": 0.055, "cells": 128, "mean_from_the_stack_with_no_layer": -0.075}, "r2SCAN": {"vacuum_step_hafnia_less_silica_eV": -0.034, "slab_gap_eV": 2.964, "highest_filled_state_shares": {"Si": 0.0, "O": 0.95, "Hf": 0.05, "Pa": 0.0, "Eu": 0.0}, "lowest_empty_state_shares": {"Si": 0.0, "O": 0.01, "Hf": 0.0, "Pa": 0.99, "Eu": 0.0}, "threshold_shift_V": -1.233, "largest_force_left_eV_per_angstrom": 0.528, "dopants": {"Eu": {"effective_coordination_number": 5.54, "oxygen_bond_angstrom": 2.3, "share_of_its_oxygens_on_Si": 0.17, "share_of_its_oxygens_on_Hf": 0.5}, "Pa": {"effective_coordination_number": 4.98, "oxygen_bond_angstrom": 2.142, "share_of_its_oxygens_on_Si": 0.14, "share_of_its_oxygens_on_Hf": 0.41}}, "Si_O_Si_bridges": 45, "oxygens_on_one_Si": 6, "O_O_bonds": 0}, "structure_from_the_learned_potentials": {"cell_angstrom": [10.5, 10.5, 30.0], "elements": "Si O Si O O O O O O Si O O Si O O O Si O O O Si O O O Si O O O O O Si O Si Si Si Si Si Si O O O O O Si Si O O O Si O O Si O Si Si O O Si O Si O O O O Si O O O O O Si O O O O Hf O O O O Hf O O Hf O Hf Hf O O O O O Hf O Hf O Hf O Hf Hf Hf O Hf O Hf O Hf O Hf O O Hf O O Hf O Hf O O O O O O Hf Hf Hf Hf O O O O Hf O O O O O O O O O Hf O O O Pa O Eu O O O O Pa O O O Pa O O O O Eu O O O Pa O Pa O Pa", "tags": "11010110011110111000000011111010111100011100100100101001100110111001000112222112122212121111211211121212221122211211221112111221122222221111221211111111111111111111111111", "positions_angstrom": [[0.214, 7.045, 10.557], [8.311, 1.903, 13.084], [9.562, 9.841, 6.618], [3.172, 6.906, 15.829], [8.583, 8.67, 6.01], [0.493, 5.436, 10.587], [1.593, 3.651, 12.414], [3.155, 3.699, 8.173], [9.185, 4.072, 5.913], [3.897, 6.105, 11.6], [4.171, 8.393, 9.76], [8.101, 6.59, 16.05], [7.566, 7.524, 9.799], [2.905, 9.26, 7.906], [2.336, 10.106, 10.431], [5.806, 3.596, 9.863], [2.638, 8.854, 9.44], [1.441, 1.63, 7.609], [7.373, 2.01, 6.092], [2.531, 6.176, 7.623], [7.741, 3.559, 6.544], [5.068, 5.57, 7.903], [2.299, 7.861, 5.682], [6.284, 1.317, 8.364], [2.175, 2.469, 13.378], [1.382, 3.01, 9.913], [2.403, 9.038, 12.849], [4.991, 4.927, 11.932], [4.61, 10.024, 11.765], [8.574, 0.166, 7.635], [5.157, 8.679, 11.026], [7.752, 3.458, 8.2], [1.677, 7.406, 16.081], [6.871, 2.554, 9.221], [6.249, 4.752, 10.912], [8.331, 2.746, 11.732], [7.122, 0.737, 7.108], [2.515, 6.272, 6.005], [0.587, 4.054, 7.628], [0.74, 6.379, 16.969], [7.488, 4.19, 11.831], [3.494, 5.69, 10.046], [2.121, 0.061, 5.704], [1.067, 1.28, 6.04], [1.63, 7.624, 13.049], [4.037, 5.784, 5.528], [10.129, 0.573, 5.705], [2.613, 1.189, 12.478], [3.575, 5.255, 8.457], [0.416, 9.106, 7.13], [9.78, 3.239, 11.367], [7.108, 8.424, 6.709], [9.176, 7.378, 10.072], [5.492, 5.781, 6.342], [1.964, 9.177, 6.58], [6.742, 8.658, 10.661], [1.4, 7.796, 9.698], [1.657, 3.068, 8.345], [7.347, 8.009, 8.268], [0.712, 3.896, 11.083], [6.84, 6.096, 10.2], [6.373, 9.893, 6.549], [5.94, 6.391, 14.296], [2.594, 6.377, 12.533], [2.981, 10.249, 11.927], [0.985, 2.749, 5.331], [1.237, 5.369, 5.457], [7.708, 1.953, 10.465], [6.233, 7.219, 6.076], [6.572, 4.59, 6.016], [0.334, 4.105, 6.028], [6.137, 1.656, 15.796], [9.322, 6.706, 18.868], [2.436, 8.244, 22.849], [0.673, 3.311, 24.664], [4.185, 7.13, 23.136], [5.93, 5.724, 22.65], [7.68, 4.387, 20.757], [4.228, 4.392, 20.7], [7.689, 0.504, 24.601], [5.976, 0.325, 20.482], [4.181, 3.315, 24.662], [0.679, 0.502, 24.607], [4.179, 1.88, 23.137], [5.966, 4.157, 18.963], [0.685, 7.128, 23.142], [9.437, 5.519, 20.572], [7.677, 3.313, 24.66], [3.734, 2.887, 17.081], [5.516, 5.079, 16.658], [9.872, 9.112, 19.729], [0.575, 4.241, 20.838], [9.427, 4.463, 24.237], [8.398, 7.919, 13.774], [5.943, 5.553, 20.498], [2.423, 0.467, 22.652], [9.333, 0.305, 20.578], [2.504, 6.605, 19.037], [7.67, 2.989, 19.239], [2.427, 4.462, 24.237], [2.578, 0.378, 20.314], [5.929, 2.995, 22.842], [0.702, 7.793, 18.828], [4.177, 5.754, 24.603], [0.675, 1.877, 23.135], [4.191, 8.563, 24.664], [7.783, 8.232, 19.363], [3.729, 0.837, 18.595], [5.93, 4.464, 24.231], [7.684, 8.563, 24.662], [5.935, 8.247, 22.84], [3.963, 8.065, 19.465], [0.652, 6.802, 20.887], [9.428, 5.723, 22.656], [2.368, 5.271, 20.58], [9.44, 4.153, 18.973], [9.438, 9.716, 24.233], [9.438, 8.245, 22.849], [2.376, 3.539, 19.288], [4.215, 1.7, 20.93], [7.618, 1.682, 20.994], [0.69, 8.56, 24.669], [5.933, 7.066, 19.048], [4.334, 2.934, 19.178], [0.475, 2.785, 19.286], [7.68, 1.879, 23.131], [5.938, 9.712, 24.232], [7.735, 6.906, 20.992], [1.273, 8.737, 16.984], [5.932, 0.47, 22.65], [7.676, 5.756, 24.609], [7.685, 7.13, 23.136], [4.182, 0.504, 24.606], [2.426, 2.991, 22.852], [9.433, 0.47, 22.646], [2.421, 5.719, 22.654], [9.168, 0.43, 15.532], [4.324, 9.633, 20.69], [4.202, 6.838, 21.057], [2.104, 9.039, 19.735], [0.679, 5.752, 24.614], [2.436, 9.713, 24.238], [9.232, 1.584, 19.062], [9.427, 2.998, 22.844], [0.576, 2.987, 17.161], [8.584, 8.774, 15.595], [7.635, 9.631, 20.848], [9.537, 5.084, 16.966], [1.013, 7.551, 14.55], [1.207, 2.009, 14.583], [8.57, 8.897, 17.544], [3.535, 3.063, 14.046], [7.759, 5.761, 14.013], [6.814, 3.781, 14.386], [9.276, 4.495, 14.767], [6.09, 1.678, 18.877], [1.877, 1.415, 16.628], [8.041, 3.217, 17.044], [3.398, 0.347, 15.815], [1.312, 0.947, 18.655], [0.697, 1.397, 20.984], [5.235, 7.19, 16.276], [4.834, 7.39, 11.923], [4.229, 8.734, 17.559], [0.317, 7.565, 12.088], [8.292, 2.294, 15.213], [6.364, 9.13, 15.81], [4.93, 3.67, 15.474], [6.345, 9.673, 18.768], [5.216, 0.079, 17.059]]}, "structure_after_r2SCAN": {"cell_angstrom": [10.5, 10.5, 30.0], "elements": "Si O Si O O O O O O Si O O Si O O O Si O O O Si O O O Si O O O O O Si O Si Si Si Si Si Si O O O O O Si Si O O O Si O O Si O Si Si O O Si O Si O O O O Si O O O O O Si O O O O Hf O O O O Hf O O Hf O Hf Hf O O O O O Hf O Hf O Hf O Hf Hf Hf O Hf O Hf O Hf O Hf O O Hf O O Hf O Hf O O O O O O Hf Hf Hf Hf O O O O Hf O O O O O O O O O Hf O O O Pa O Eu O O O O Pa O O O Pa O O O O Eu O O O Pa O Pa O Pa", "tags": "11010110011110111000000011111010111100011100100100101001100110111001000112222112122212121111211211121212221122211211221112111221122222221111221211111111111111111111111111", "positions_angstrom": [[0.252, 7.067, 10.547], [8.379, 1.878, 13.066], [9.562, 9.841, 6.618], [3.428, 7.498, 15.417], [8.583, 8.67, 6.01], [0.546, 5.459, 10.614], [1.696, 3.664, 12.395], [3.155, 3.699, 8.173], [9.185, 4.072, 5.913], [3.908, 6.102, 11.604], [4.189, 8.378, 9.76], [8.557, 6.565, 15.938], [7.587, 7.501, 9.797], [2.905, 9.26, 7.906], [2.391, 10.145, 10.414], [5.822, 3.58, 9.89], [2.665, 8.87, 9.445], [1.441, 1.63, 7.609], [7.373, 2.01, 6.092], [2.531, 6.176, 7.623], [7.741, 3.559, 6.544], [5.068, 5.57, 7.903], [2.299, 7.861, 5.682], [6.284, 1.317, 8.364], [2.202, 2.469, 13.407], [1.364, 3.009, 9.909], [2.492, 9.092, 12.806], [4.966, 4.895, 11.94], [4.686, 10.047, 11.724], [8.574, 0.166, 7.635], [5.19, 8.667, 11.021], [7.752, 3.458, 8.2], [1.982, 7.841, 15.966], [6.882, 2.551, 9.227], [6.252, 4.736, 10.95], [8.374, 2.743, 11.736], [7.122, 0.737, 7.108], [2.515, 6.272, 6.005], [0.587, 4.054, 7.628], [1.296, 6.73, 16.982], [7.47, 4.15, 11.882], [3.501, 5.684, 10.045], [2.121, 0.061, 5.704], [1.067, 1.28, 6.04], [1.692, 7.703, 13.029], [4.037, 5.784, 5.528], [10.129, 0.573, 5.705], [2.739, 1.244, 12.486], [3.575, 5.255, 8.457], [0.416, 9.106, 7.13], [9.815, 3.328, 11.421], [7.108, 8.424, 6.709], [9.203, 7.353, 10.055], [5.492, 5.781, 6.342], [1.964, 9.177, 6.58], [6.776, 8.632, 10.663], [1.419, 7.815, 9.667], [1.657, 3.068, 8.345], [7.347, 8.009, 8.268], [0.758, 3.916, 11.1], [6.874, 6.066, 10.223], [6.373, 9.893, 6.549], [6.318, 6.318, 14.141], [2.608, 6.406, 12.535], [3.066, 10.309, 11.899], [0.985, 2.749, 5.331], [1.237, 5.369, 5.457], [7.786, 1.978, 10.436], [6.233, 7.219, 6.076], [6.572, 4.59, 6.016], [0.334, 4.105, 6.028], [6.634, 1.696, 15.756], [9.905, 6.836, 18.825], [3.048, 8.405, 22.753], [1.285, 3.472, 24.568], [4.797, 7.291, 23.04], [6.543, 5.885, 22.554], [8.296, 4.506, 20.647], [4.855, 4.491, 20.625], [8.301, 0.665, 24.505], [6.504, 0.443, 20.432], [4.793, 3.476, 24.566], [1.292, 0.663, 24.511], [4.791, 2.04, 23.041], [6.566, 4.229, 18.855], [1.297, 7.288, 23.046], [10.05, 5.642, 20.499], [8.289, 3.474, 24.564], [4.309, 2.57, 17.076], [5.291, 5.051, 16.54], [10.448, 9.276, 19.624], [1.239, 4.42, 20.738], [10.04, 4.624, 24.141], [8.664, 7.849, 13.722], [6.548, 5.629, 20.424], [3.036, 0.628, 22.556], [9.91, 0.445, 20.509], [3.156, 6.816, 18.968], [8.291, 3.077, 19.163], [3.039, 4.623, 24.141], [3.188, 0.467, 20.371], [6.541, 3.156, 22.746], [1.294, 7.968, 18.847], [4.79, 5.915, 24.507], [1.287, 2.038, 23.039], [4.804, 8.724, 24.568], [8.303, 8.316, 19.323], [4.508, 0.732, 18.765], [6.542, 4.625, 24.135], [8.297, 8.724, 24.566], [6.548, 8.408, 22.744], [4.648, 8.263, 19.452], [1.25, 6.978, 20.774], [10.04, 5.884, 22.56], [3.04, 5.47, 20.47], [10.073, 4.264, 18.915], [10.05, 9.876, 24.137], [10.051, 8.406, 22.752], [3.031, 3.803, 19.125], [4.819, 1.863, 20.883], [8.219, 1.799, 20.898], [1.302, 8.721, 24.573], [6.535, 7.098, 19.0], [4.93, 3.034, 19.129], [1.157, 2.952, 19.245], [8.292, 2.04, 23.035], [6.55, 9.873, 24.136], [8.338, 7.016, 20.926], [1.593, 9.17, 16.852], [6.545, 0.631, 22.554], [8.288, 5.917, 24.513], [8.297, 7.291, 23.04], [4.794, 0.665, 24.509], [3.038, 3.152, 22.756], [10.046, 0.631, 22.55], [3.034, 5.88, 22.558], [9.472, 0.408, 15.52], [4.871, 9.732, 20.859], [4.793, 6.932, 20.97], [2.716, 9.199, 19.667], [1.291, 5.913, 24.518], [3.049, 9.874, 24.141], [9.911, 1.728, 19.007], [10.039, 3.158, 22.748], [1.159, 3.075, 17.073], [8.962, 8.786, 15.534], [8.218, 9.79, 20.71], [10.178, 5.182, 16.889], [1.048, 7.751, 14.539], [1.129, 1.936, 14.488], [8.922, 8.928, 17.49], [3.436, 3.008, 14.321], [8.178, 5.747, 13.962], [7.257, 3.857, 14.571], [9.75, 4.452, 14.659], [6.741, 1.741, 18.78], [2.197, 1.358, 16.471], [8.642, 3.252, 17.016], [3.835, 0.369, 15.778], [2.108, 1.199, 18.59], [1.31, 1.537, 20.891], [5.465, 7.187, 16.092], [4.86, 7.376, 11.916], [4.641, 8.778, 17.486], [0.389, 7.631, 12.056], [8.814, 2.339, 15.175], [6.799, 9.157, 15.818], [5.281, 3.432, 15.424], [6.622, 9.6, 18.861], [5.667, 0.102, 17.09]]}, "run_times": ["melt and quench of 2 cells with the learned potential PET-MAD, 64 runs (170 atoms): 2,748 to 5,863 s each on 4 vCPUs (AMD EPYC, Intel Xeon).", "r²SCAN relaxation in VASP, 128 runs (170 atoms): 1,240 to 6,112 s each on 16 vCPUs (AMD EPYC, Intel Xeon).", "HSE06 single point in VASP, 4 runs (170 atoms): 1,778 to 3,280 s each on 16 vCPUs (AMD EPYC)."]}